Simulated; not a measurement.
{"formula": "AuAsO4", "space_group": "C2/c", "property": "point defect", "of": {"defect": "interstitial As"}, "method": {"name": "HSE06 supercell at one k-point, with the atoms held where r²SCAN left them after a search in PBEsol, and corrected for its size", "program": "VASP 6.6.1, with our DFT code for the band gap and the permittivities, and pydefect 0.10.1 for the correction", "known_error": "This sort of defect wasn't checked systematically, but donors' levels deeper than 0.1 eV were 0.3 eV from measured ones on average, and anion vacancies' 0.5 eV."}, "notes": ["Charges from +3 to +1 were calculated, in a supercell of 48 atoms whose images lie 9.8 Å apart. There, at one mean-value k-point, away from Γ, VASP relaxed 13 defect structures with PBEsol, and then, with r²SCAN, the best at each charge that the defect held. A relaxation stops, often at its first step in the second functional, once it is predicted to gain under 4 meV more in the first or 8 meV in the second, and that gain is counted. One that runs out of steps may have up to 50 meV left. The size correction (after Kumagai and Oba) uses a static permittivity of 5.1 to 6.9 by axis.", "Only its likeliest places were calculated, so a lower one may have been missed. Only the nearest neighbours are listed, so longer bonds may be left out.", "The remaining notes are on the crystal's structure and ground state.", "In our tests on compounds of Rh, Ir, Pd, Pt or Au with oxygen or a halogen, the gap in r²SCAN was typically 30 to 50% narrower than HSE06's, which may itself be too wide."], "caution": "Some of these results are doubtful; see the notes after them.", "values": {"host_band_gap_eV": 3.72, "stable_charges": null, "transition_levels": [{"charges": "+3/+1", "above_valence_band_eV": 0.23, "below_conduction_band_eV": 3.48}, {"charges": "+1/0", "above_valence_band_eV": null, "below_conduction_band_eV": null}]}, "structure": {"cell": {"a": 8.031, "b": 5.879, "c": 7.849, "beta": 96.33}, "sites": [["Au", "4c", 0.25, 0.25, 0], ["As", "4e", 0, 0.0658, 0.25], ["O", "8f", 0.0212, 0.2291, 0.0743], ["O", "8f", 0.1808, 0.0861, 0.7826]], "relaxed_in": "r²SCAN", "starting_structure": "a calculated one from the Materials Project"}, "ground_state": {"method": "r²SCAN", "program": "our DFT code", "energy_above_hull_meV_per_atom": 0, "magnetic_order": "none"}, "notes_on_the_results": {"notes": ["VASP then ran HSE06 on three of the defect's structures and on the perfect cell, with the atoms held. Those are the states that were stable in r²SCAN or might become so, and the hybrid hasn't tested any other charge. The valence-band top is the perfect cell's highest level, moved by r²SCAN's step from its k-point to the true top, and the gap of 3.7 eV is HSE06's by our DFT code. These values leave out spin–orbit coupling, which widens the ground state's gap by 0.02 eV.", "The study in r²SCAN has these doubts. No charge more negative than +1 was calculated. The defect may rearrange again to take more carriers, so which of those are stable isn't known. The hybrid ran only on its structures, so a level beside a charge of 0 isn't settled here either.", "As the Fermi level rises through the gap, the defect's charge seems to go from +3 to +1, then 0. (+3/+1) lies 0.23 eV above the valence-band top and 3.48 eV below the conduction-band bottom. It takes more than one electron at once (negative U), and there the charge +2 lies 0.31 eV higher. (+1/0) isn't settled: at a charge of 0, no state was found that holds its electron, but with a calculated band mass of 2.1 free-electron masses that would be bound too tightly for a hydrogen-like model. It isn't known whether the defect can turn negative.", "Counting from the valence-band top, the study from r²SCAN's energies, in the same gap, has (+3/+1) at 0.33 eV; (+1/0) not settled. Not all of that study's levels are settled.", "At a charge of +3, it has 3 O at 1.92 to 2.26 Å. At a charge of +1, it has 2 O at 1.79 Å, and one Au atom has moved 1.4 Å away from it.", "At a charge of +3 at least one starting structure didn't settle, or rearranged the whole cell, and is left out. That near the valence-band top, and at so high a charge, (+3/+1) may not lie in the gap at all, given the error of the correction for the cell's size. The search stops at a charge of +3, though the defect has more electrons to lose. So a level may be missing where the Fermi level is low.", "HSE06 often makes so wide a gap too narrow, by a few tenths of an eV or, in the widest, by over 2 eV, so levels may lie further from one edge or both than is given, and one just inside the true gap may be missed."]}, "run_times": {"this_property": ["Our DFT code, r²SCAN single point (12 atoms, 48 k-points): 9 s on 4 vCPUs (AMD EPYC).", "Our DFT code, HSE06 single point with band energies (12 atoms, 48 k-points, bands at 3 k-points): 54 s on 16 vCPUs (AMD EPYC).", "Our DFT code, r²SCAN single point with band energies (12 atoms, 108 k-points, bands at 4 k-points): 12 s on 4 vCPUs (AMD EPYC).", "Our DFT code, r²SCAN DFPT Γ-point phonons, permittivity and Born charges with their ground state (12 atoms, 96 k-points, further k-points of its own for the field's response): 31 s on 16 vCPUs (AMD EPYC).", "pydefect, finite-size charge corrections, 20 runs: 1 to 3 s each on 4 vCPUs, summing to 42 s.", "Its runs, timed or not, include those on the perfect crystal, and the semilocal search for the defect's structures."]}}